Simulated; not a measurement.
{"material": "amorphous LaAlO₃", "defect": "interstitial Li", "method": "These results are calculated by density functional theory, in the hybrid HSE06 unless a key names another functional. The film is modelled by 6 periodic cells, with no surface, which were chosen from 8 for a low energy and a wide gap. First the learned potential PET-MAD-S 1.6 quenched them from the melt at about 60 K/ps, with springs to keep hot anions from pairing. r²SCAN then aged each by keeping whichever of over 100 local disturbances lowered it, and r²SCAN+rVV10 relaxed it to zero stress. Plain r²SCAN then relaxed its atoms once more. Each site is a random hollow of a cell. The film only relaxes about the defect, and isn't melted or annealed with it, so an impurity that was there during growth may be bonded otherwise. The search can move the defect by a bond or more, and to another place at each charge. Our plane-wave PAW DFT code relaxed each charge at fixed volume and spin, first in r²SCAN (500 eV) from distorted starts and from the neighbouring charges' structures, and then in HSE06 (450 eV) from the best of those, at the k-point (¼, ¼, ¼), with Γ too for the band edges. Spin–orbit coupling and zero-point motion are left out. Charged cells have Kumagai and Oba's correction, and vertical levels that of Gake et al., both in our own code, with the film's dielectric constants from perturbation theory in r²SCAN, at Γ in one to three of its cells.", "known_error": "In our tests, mostly on vacancies, H and main-group guests in oxides and nitrides, a site's thermodynamic level in HSE06 moved by 0.05 eV in VASP at the same structures (root mean square), by 0.2 in a cell four times as large, and by 0.2 with 60% more starts, which moved a mean of six sites by 0.1. Most hardly moved, and a few by 1 eV or more. Those starts moved HSE06's vertical levels by 0.4 eV, and formation energies in both HSE06 and r²SCAN by 0.2, apart from two sites in Si₃N₄. Where we compared them, HSE06's gaps of such cells lay from about 1.5 eV under measured ones (SiO₂ and AlN) to about 1 over (Nb₂O₅), so whether a level near an edge is in a real film's gap isn't settled.", "check_against_measurements": "In HSE06, eleven vertical levels in amorphous oxides were 0.9 eV from measured absorption, photoemission and detrapping energies (root mean square), which misses our bar of 0.6, though an absorption also has the attraction that these leave out. The error in a change was 1.2 eV, against 2.1 for predicting none. HSE06's thermodynamic levels in two silicate glasses failed against redox potentials in melts: under 80% of pairs were in order, and changes were worse than predicting none. A melt compensates each charge and these cells don't, and the errors follow the defect's charge, by about 1 eV for each unit.", "definitions": "A level is the Fermi level at which two relaxed charges are equal in energy, whatever barrier lies between them. A vertical level keeps the atoms of its first charge, and has no attraction between electron and hole. Each method's edges are its own highest filled and lowest empty levels of the same cell with nothing added. They can be tail states, and they and the film's own traps can lie on the miscoordinated atoms that a fast quench leaves. U is the level at which a charge gains an electron less that at which it loses one. It is given only at sites where every carrier is on or beside the defect, and the spin on the Li changes in both steps with no bond between anions made or broken, so its mean needn't be the difference of the mean levels. A carrier counts as spread if under about half of it lies in a sphere of 15 atoms' volume. So small a cell can't hold a shallow, hydrogen-like state. A state with no unpaired electron is spin-restricted. Each method has its own state of each charge, which is the lowest that it found, except that one with a spread carrier has to be 0.7 eV lower to count, and one with a carrier trapped elsewhere 0.5 eV. Charges that weren't tried can be lower, as the film itself can trap further carriers. A bond is any contact within 0.45 Å of the covalent radii's sum that no third atom bridges at over 80°. Formation energies have the Fermi level at the method's own valence edge, and exchange atoms with bcc Li. They leave out what the glass itself gained, where undoing the defect shows a gain. If the Li held all the change, its formal valence would be the charge. An atom's spin or share is that in its Voronoi cell.", "charges_tried": ["+1", "0"], "site": "2 of 6", "place_angstrom": [8.75, 1.67, 10.83], "the_host_cells_atoms_by_number_of_bonds_in_r2scan": {"Al": {"4": 21}, "La": {"6": 4, "7": 9, "8": 5, "9": 3}, "O": {"3": 17, "4": 43, "5": 3}}, "structure_before_relaxing_made_from_the_r2scan_host": {"lattice_angstrom": [[11.411, -0.065, 0.473], [-0.072, 11.292, -0.058], [0.481, -0.054, 11.593]], "positions_angstrom": {"Al1": [11.92, 5.52, 1.99], "Al2": [7.65, 8.76, 8.84], "Al3": [3.62, 9.73, 10.02], "Al4": [2.26, 4.85, 5.57], "Al5": [9.8, 1.09, 1.59], "Al6": [4.79, 3.87, 7.69], "Al7": [2.15, 7.43, 3.64], "Al8": [1.24, 0.4, 2.74], "Al9": [10.94, 6.61, 10.83], "Al10": [7.54, 11.59, 9.66], "Al11": [1.24, 2.41, 1.08], "Al12": [5.51, 10.56, 7.52], "Al13": [8.91, 5.59, 6.35], "Al14": [5.72, 2.47, 2.83], "Al15": [5.04, 7.95, 3.65], "Al16": [11.21, 4.38, 7.81], "Al17": [11.03, 9.11, 3.89], "Al18": [5.98, 10.92, 4.45], "Al19": [9.51, 6.64, 3.52], "Al20": [9.07, 0.08, 4.43], "Al21": [2.03, 7.95, 8.75], "La22": [8.03, 2.12, 7.08], "La23": [11.22, 7.58, 7.05], "La24": [10.89, 3.4, 4.6], "La25": [10.33, 2.48, 10.2], "La26": [11.61, 0.79, 6.89], "La27": [2.59, 9.81, 5.88], "La28": [4.68, 11.22, 0.88], "La29": [6.4, 4.93, 4.74], "La30": [2.49, 4.85, 9.91], "La31": [4.94, 7.1, 7.62], "La32": [2.52, 1.21, 9.29], "La33": [8.25, 9.52, 1.08], "La34": [7.91, 5.55, 9.33], "La35": [8.18, 4.66, 1.39], "La36": [7.71, 8.44, 5.52], "La37": [4.89, 7.22, 0.02], "La38": [5.85, 3.12, 10.69], "La39": [0.9, 8.65, 0.45], "La40": [3.65, 1.87, 5.25], "La41": [10.57, 10.08, 9.61], "La42": [3.56, 4.71, 2.23], "O43": [9.11, 0.75, 8.87], "O44": [8.82, 0.12, 2.7], "O45": [9.65, 6.81, 5.29], "O46": [10.56, 2.89, 7.22], "O47": [4.68, 3.48, 3.88], "O48": [9.83, 9.89, 4.88], "O49": [9.22, 5.48, -0.69], "O50": [0.68, 5.33, 6.11], "O51": [7.92, 3.22, 9.22], "O52": [4.08, 0.08, 10.56], "O53": [10.43, 5.29, 2.9], "O54": [11.34, 1.49, 2.53], "O55": [7.36, 6.26, 6.75], "O56": [5.52, 7.23, 5.2], "O57": [8.68, 4.12, 5.49], "O58": [3.75, 9.01, 11.64], "O59": [9.81, 11.26, 0.18], "O60": [1.78, 3.25, 4.93], "O61": [10.53, 8.25, 11.41], "O62": [6.6, 7.56, 9.55], "O63": [9.93, 1.41, 5.13], "O64": [9.84, 5.5, 7.81], "O65": [6.07, 9.25, 0.84], "O66": [1.69, 0.32, 4.42], "O67": [11.75, 6.11, 0.35], "O68": [5.41, 0.83, 3.42], "O69": [0.8, 8.3, 4.4], "O70": [10.1, 8.11, 2.78], "O71": [1.58, 6.9, 2.04], "O72": [3.97, 3.02, 9.0], "O73": [4.21, 9.69, 8.34], "O74": [3.37, 7.13, 9.54], "O75": [4.88, 10.88, 5.86], "O76": [2.4, 1.2, 1.7], "O77": [0.5, 7.11, 8.93], "O78": [2.4, 7.83, 7.04], "O79": [4.92, 2.62, 1.3], "O80": [9.18, 8.35, 8.1], "O81": [8.06, 9.93, 10.06], "O82": [2.54, 0.83, 6.97], "O83": [7.84, 6.34, 3.25], "O84": [6.92, 0.94, 11.19], "O85": [3.41, 8.65, 3.8], "O86": [6.45, 0.52, 8.38], "O87": [5.79, 3.03, 6.52], "O88": [11.96, 4.01, 9.31], "O89": [1.6, 2.62, 10.98], "O90": [6.64, 9.19, 7.42], "O91": [9.86, 2.6, 12.53], "O92": [7.56, -0.02, 5.32], "O93": [5.54, 5.1, 8.67], "O94": [6.94, 5.09, 11.51], "O95": [2.67, 5.9, 4.26], "O96": [6.22, 9.33, 3.75], "O97": [4.9, 6.7, 2.41], "O98": [0.39, 9.89, 7.0], "O99": [1.85, 9.47, 9.71], "O100": [3.58, 5.05, -0.03], "O101": [11.72, 0.84, 9.28], "O102": [1.25, 4.02, 1.84], "O103": [11.96, 10.05, 2.72], "O104": [3.56, 4.73, 6.75], "O105": [7.18, 3.36, 3.02], "Li106": [8.75, 1.67, 10.83]}}, "gap_in_hse06_ev": 5.29, "gap_in_r2scan_ev": 4.23, "levels": [{"charges": "+1/0", "above_valence_edge_in_hse06_ev": 4.95, "below_conduction_edge_in_hse06_ev": 0.35, "above_valence_edge_in_r2scan_ev": 4.05}], "vertical_levels": [{"from_charge": "0", "to_charge": "+1", "above_valence_edge_in_hse06_ev": 3.56, "below_conduction_edge_in_hse06_ev": 1.74}], "states_in_hse06": [{"charge": "+1", "unpaired_electrons": 0, "lowest_of_the_charges_tried_at_fermi_levels": "below 4.95 eV", "formation_energy_in_r2scan_ev": -3.88, "correction_included_in_hse06_ev": 0.15, "bonds_of_the_added_Li": "O at 1.90, O at 1.98, O at 1.99, O at 2.25 Å", "other_minima": [{"uncorrected_energy_over_this_in_hse06_ev": 0.11, "unpaired_electrons": 0}], "unpaired_electrons_tried_in_either_method": [0], "starts": {"HSE06": 2, "r²SCAN": 9}, "largest_force_ev_per_angstrom": 0.037, "relaxed_positions_of_atoms_that_moved_over_0.15_angstrom": {"Al5": [10.08, 0.86, 1.52], "Al14": [5.58, 2.43, 2.75], "La25": [10.31, 2.58, 10.06], "La28": [4.55, 11.14, 0.88], "La33": [8.23, 9.37, 1.07], "La39": [0.67, 8.73, 0.43], "O48": [9.71, 9.86, 4.8], "O49": [9.32, 5.22, -0.78], "O59": [10.25, 10.79, 0.36], "O61": [10.36, 8.04, 11.37], "O79": [4.7, 2.61, 1.27], "O83": [7.88, 6.17, 3.14], "O84": [7.04, 0.99, 11.34], "O88": [12.07, 3.96, 9.21], "O91": [9.85, 2.23, 12.35], "O105": [7.19, 3.01, 2.57], "Li106": [8.16, 1.54, 12.88]}}, {"charge": "0", "unpaired_electrons": 1, "carriers": "on or beside the defect", "lowest_of_the_charges_tried_at_fermi_levels": "above 4.95 eV", "formation_energy_in_r2scan_ev": 0.17, "bonds_of_the_added_Li": "O at 1.78, O at 2.07, O at 2.07, La at 3.46 Å", "atoms_with_most_spin": [{"atom": "La33", "spin": 0.25, "from_the_added_atom_angstrom": 3.5, "bonds": "O at 2.19, O at 2.52, O at 2.60, O at 2.72, O at 2.90, O at 2.94, O at 3.14, Li at 3.46 Å"}, {"atom": "Li106", "spin": 0.25}, {"atom": "La28", "spin": 0.16, "from_the_added_atom_angstrom": 3.4, "bonds": "O at 2.35, O at 2.39, O at 2.52, O at 2.57, O at 2.72, O at 2.73 Å"}], "other_minima": [{"uncorrected_energy_over_this_in_hse06_ev": -0.24, "unpaired_electrons": 1, "carriers": "some trapped elsewhere in the film"}], "unpaired_electrons_tried_in_either_method": [1], "starts": {"HSE06": 2, "r²SCAN": 16}, "largest_force_ev_per_angstrom": 0.009, "relaxed_positions_of_atoms_that_moved_over_0.15_angstrom": {"Al4": [2.39, 5.07, 5.58], "Al5": [10.01, 0.85, 1.56], "Al7": [2.16, 7.62, 3.6], "Al10": [7.72, 11.68, 9.33], "La22": [7.97, 2.18, 6.79], "La25": [10.08, 2.53, 10.04], "La26": [11.4, 0.7, 6.99], "La28": [4.48, 10.94, 1.14], "La33": [8.08, 9.41, 1.16], "La39": [0.6, 8.79, 0.46], "La42": [3.43, 4.85, 2.39], "O43": [9.21, 0.68, 8.35], "O44": [8.97, -0.01, 2.7], "O46": [10.87, 2.99, 6.92], "O47": [4.71, 3.47, 3.65], "O49": [9.29, 5.28, -0.75], "O50": [0.86, 5.49, 6.24], "O51": [8.17, 3.4, 8.69], "O52": [4.04, 0.09, 10.73], "O59": [10.28, 10.8, 0.4], "O60": [2.0, 3.56, 4.73], "O61": [10.37, 8.08, 11.39], "O65": [5.94, 9.07, 0.82], "O66": [1.57, 0.48, 4.52], "O68": [5.25, 0.81, 3.56], "O76": [2.5, 1.29, 1.91], "O79": [5.43, 2.01, 1.1], "O81": [8.06, 10.07, 9.99], "O84": [7.75, 1.59, 10.62], "O85": [3.45, 8.82, 3.72], "O87": [5.71, 3.06, 6.38], "O89": [1.86, 2.62, 11.05], "O91": [9.78, 2.25, 12.44], "O94": [7.05, 4.86, 11.44], "O95": [2.79, 6.17, 4.32], "O100": [3.64, 4.93, 0.09], "O101": [11.62, 0.84, 9.43], "O104": [3.71, 4.92, 6.73], "Li106": [7.89, 1.41, 12.38]}}]}